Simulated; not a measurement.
{"formula": "TaCu2Zn", "space_group": "P4mm", "property": "electric field gradients and quadrupole couplings", "method": {"name": "r²SCAN", "program": "dft", "known_error": "In our tests on 74 crystals, 83 quadrupole couplings of various elements lay typically 10% from the measured ones, and within 25% four times in five, though small ones can be far off."}, "notes": ["The gradients are for atoms at rest. Vzz is the tensor's principal value of largest size. A coupling is the size of eQVzz/h, for the isotope's tabulated quadrupole moment Q (Stone, IAEA, INDC(NDS)-0833, 2021). A site's number counts its element's sites in the structure's order.", "Spin–orbit coupling is left out, which can move the gradients at and beside Ta. In our tests it moved some heavy elements' by next to nothing, and Bi's in Bi₂Se₃ by over half."], "caution": "Some of these results are doubtful; see the notes after them.", "values": {"sites": {"Ta": {"Vzz_1e21_V_per_m2": 16.4, "asymmetry": 0.0, "isotope": "181Ta", "quadrupole_coupling_size_MHz": 1259, "highest_NQR_line_MHz": 270}, "Cu1": {"Vzz_1e21_V_per_m2": -0.17, "asymmetry": 0.0, "Vzz_axis": "along c", "isotope": "63Cu", "quadrupole_coupling_size_MHz": 0.906, "highest_NQR_line_MHz": 0.453}, "Cu2": {"Vzz_1e21_V_per_m2": -1.38, "asymmetry": 0.0, "Vzz_axis": "along c", "isotope": "63Cu", "quadrupole_coupling_size_MHz": 7.32, "highest_NQR_line_MHz": 3.66}, "Zn": {"Vzz_1e21_V_per_m2": -1.77, "asymmetry": 0.0, "isotope": "67Zn", "quadrupole_coupling_size_MHz": 5.21, "highest_NQR_line_MHz": 1.56}}}, "structure": {"cell": {"a": 2.847, "c": 6.718}, "sites": [["Ta", "1a", 0, 0, 0], ["Cu", "1a", 0, 0, 0.4854], ["Cu", "1b", 0.5, 0.5, 0.2695], ["Zn", "1b", 0.5, 0.5, 0.7102]], "relaxed_in": "r²SCAN", "starting_structure": "a calculated one from the Alexandria database"}, "ground_state": {"method": "r²SCAN", "program": "dft", "energy_above_hull_meV_per_atom": 90, "magnetic_order": "none"}, "notes_on_the_results": {"notes": ["By Löwdin's projections, Cu1's d orbitals hold 9.80 electrons, and dxy + dx²−y² − (dxz + dyz)/2 − dz² is +0.01, with z along the axis of Vzz; Cu2's d orbitals hold 9.70 electrons, and dxy + dx²−y² − (dxz + dyz)/2 − dz² is +0.02, with z along the axis of Vzz. These counts move charge from anions to cations, so they compare only between sites with like neighbours, and to about 0.03 electron. A positive imbalance makes Vzz more positive, but uneven p orbitals, which aren't counted, often outweigh it.", "At Ta and Zn, a coarser mesh of k-points may change the gradient by up to a quarter, or by 0.04 × 10²¹ V/m² where it is small."]}, "run_times": {"this_property": ["r²SCAN single point with electric field gradients (4 atoms, 18,502 k-points): 41 s on 16 vCPUs (Intel Xeon).", "r²SCAN single point with electric field gradients (4 atoms, 7,056 k-points): 88 s on 4 vCPUs (Intel Xeon).", "r²SCAN single point (4 atoms, 3,584 k-points): 65 s on 4 vCPUs (Intel Xeon).", "Together these used 21 vCPU-minutes."]}}